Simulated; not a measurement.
{"formula": "AuBrF2", "space_group": "C2/m", "property": "refractive index and optical absorption", "method": {"name": "r²SCAN+rVV10 by independent particles, moved to HSE06's gap, without excitons, local fields, phonons or spin–orbit coupling", "program": "dft", "known_error": "In our tests on three crystals of molecules or rare-gas atoms the refractive index was 6 to 9% too high, partly because their relaxed cells are denser than the measured ones."}, "notes": ["If p, d or f levels of Au form a band edge, spin–orbit coupling mixes them, which can brighten a weak or forbidden transition, though not one that parity forbids, and can shrink the spread between polarisations.", "If this gap lies between the filled and the empty d levels of Au, excitations within that shell can absorb light far below it.", "The onsets rest on HSE06's gap, which is too narrow in such crystals, and leave out excitons, which lower a real edge and so take back much of that error, or reverse it. In our two tests, that gap lay 0.3 and 0.4 eV above the measured edge of absorption.", "Coordinates of k are in the reciprocal axes of the conventional cell.", "The remaining notes are on the crystal's structure and ground state.", "Another structure of this formula may hold other molecules, as an isomer does, and then isn't a form of the same compound."], "caution": "The crystal's structure or ground state is in some doubt; see the notes after the results.", "values": {"refractive_index_at_long_wavelengths": 2.1, "electronic_permittivity": 4.43, "refractive_index_at_589_nm": 2.24, "refractive_index_at_589_nm_by_polarisation": {"at 35° from a": 1.66, "at 49° from c": 2.43, "along b": 2.51}, "birefringence_at_long_wavelengths": 0.705, "birefringence_at_589_nm": 0.852, "abbe_number": null, "onset_of_direct_absorption_at_1_per_μm_eV": 2.84, "onset_above_band_gap_eV": 0.18, "onset_of_direct_absorption_at_10_per_μm_eV": 3.37, "direct_absorption_at_589_nm_per_μm": 0, "efficiency_of_an_ideal_solar_cell_0.5_μm_thick_by_direct_absorption_percent": 6.4}, "structure": {"cell": {"a": 6.864, "b": 9.87, "c": 4.743, "beta": 104.48}, "sites": [["Au", "4g", 0, 0.1762, 0], ["Br", "4i", 0.1998, 0, 0.2907], ["F", "8j", 0.1598, 0.318, 0.2352]], "relaxed_in": "r²SCAN+rVV10", "starting_structure": "a calculated one, made by putting other elements into a structure from the Materials Project or the Crystallography Open Database and relaxing it with the learned potential PET-OMat"}, "ground_state": {"method": "r²SCAN+rVV10", "program": "dft", "energy_above_hull_meV_per_atom": 7, "magnetic_order": "none"}, "notes_on_the_results": {"notes": ["Every transition is moved up by 1.04 eV, which makes the least direct gap 2.73 eV, as in HSE06. The band gap in HSE06 is 2.66 eV, and without phonons nothing is absorbed between the two.", "The transition across r²SCAN+rVV10's least direct gap, at the zone-boundary point k = (0, 1, 0.5), is forbidden or nearly so: its Kane energy 2|p|²/m is under 0.01 eV. The first transition at that point whose mean Kane energy is 1 eV or more lies 1.32 eV higher.", "Some polarisation reaches 1 per μm at 2.81 eV, and at 3.16 eV all of them do, a spread of 0.35 eV. The first polarisation lies at 39° from c and the last at 27° from a, 88° apart.", "Up to 10 eV, the mean ε₂, smoothed by 0.1 eV, has peaks of 7.6 at 4.7 eV and 5.0 at 6.0 eV.", "The mean index rises by 0.1331 from 656 to 486 nm, for an Abbe number of 9.3, which doesn't count, since the crystal absorbs at or near those wavelengths.", "Sunlight (AM1.5G) offers 4.4 mA/cm² above the band gap of 2.66 eV, of which a film 500 nm thick on a mirror, with no reflection at its front, absorbs 3.0 by direct transitions. With only the radiative loss of a perfect absorber with that gap, a film's efficiency would be 6.4%.", "The remaining notes are on the crystal's structure and ground state.", "The crystal lies 7 meV per atom above another structure of this formula, one from OQMD in space group Pnna.", "In our tests on crystals of molecules, so narrow a gap in r²SCAN+rVV10 was typically 25 to 40% narrower than HSE06's."]}, "run_times": {"this_property": ["HSE06 single point with band energies (8 atoms, 80 k-points, bands at 5 k-points): 30 s on 16 vCPUs (Intel Xeon).", "r²SCAN+rVV10 single point with independent-particle optics (8 atoms, 120 k-points, 60-point k-mesh for the optics, 71 bands, k·p interpolation between the k-points): 65 s on 4 vCPUs (Intel Xeon).", "r²SCAN+rVV10 single point with independent-particle optics (8 atoms, 120 k-points, 1 k-point for the optics, 14 empty bands): 35 s on 4 vCPUs (Intel Xeon).", "Together these used 15 vCPU-minutes."]}}